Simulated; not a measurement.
{"fragment": "cyclo[C(CH2CH3)(Si)CHCHCHCH]", "formula": "SiC7H9", "face": "NiSi₂(111)", "about": "Part of a network of reactions for the thermal atomic layer deposition of NiSi2 on itself. The slab was cut from the crystal at rev-vdW-DF2's lattice (a = 5.437 Å), and is 10.9 Å thick, with its lowest 50% of atoms held and Si outermost. In rev-vdW-DF2 it had the lowest surface energy of 18 endings of 9 low-index faces that aren't polar, each in its smallest cell, at chemical potentials midway between those of the film's equilibria with its two neighbouring solids. In rev-vdW-DF2's tests of this slab with Cl, CO and an adatom, a finer k-mesh than the energies' moved an energy of adsorption by up to 0.02 eV (2.5%), a wider cell (where the site was the same) by 0.009 eV (1.1%), and more held layers by 0.01 eV (1.2%), where the percentages are of those energies' mean size.", "method": "Plane-wave PAW DFT. rev-vdW-DF2 made the structures and vibrations, from starts that learned potentials proposed, and r²SCAN+rVV10, optB88-vdW and RPBE are single points on those structures. optB88-vdW is close kin to rev-vdW-DF2, so their agreement shows little, and RPBE has no dispersion, so it binds large fragments too weakly. A star marks what is adsorbed. Each fragment is alone in its cell on a clean face, where a film that grows is crowded and rough. Energies are electronic, with no zero-point energy unless they say so. The slab is Ni36Si72, with its lowest 54 atoms held, in a cell of 1.15 nm² by 30 Å, with a dipole correction. Its k-mesh is 2×2 shifted for structures and 3×3 shifted for energies, which are extrapolated from a Gaussian smearing of 0.2 eV. Each energy had a search for lower electronic states. rev-vdW-DF2's also tested for a magnet, and the other methods have spin only where it found one. Free molecules and solids were relaxed in rev-vdW-DF2 too, in cells and meshes of their own, and each method has one cutoff for them and the slab. Atoms count as bonded within 1.22 times the sum of their covalent radii plus 0.1 Å, and hollows of different stacking aren't told apart. Wavenumbers are with the slab held still, so by the reduced mass the stretch of a bond to one of its atoms is too low, by up to about half where that atom is much the lighter.", "search": "The learned potential PET-MAD relaxed 112 starts, which were made by docking it at random sites. It then tried 96 changes to the lowest. Another learned potential relaxed 144 more starts. DFT relaxed 4 of the proposed structures.", "known_errors": ["Against 9 binding energies of H, O and small molecules on Ru, Rh and Ir, derived from measurements, the mean absolute error was 0.33 eV (29% of the mean size) in rev-vdW-DF2, 0.49 (43%) in r²SCAN+rVV10, 0.33 (29%) in optB88-vdW and 0.29 (25%) in RPBE. In rev-vdW-DF2, all of them were too strong. RPBE's error is mostly that of NH₃ and two alkanes, which it binds too weakly or not at all. In rev-vdW-DF2, 7 differences between them of over 0.2 eV (0.61 on average) were 25% off, and 100% had the right sign. So rev-vdW-DF2 missed our pass mark (0.2 eV and 25%, with differences under 50% off and 85% right in sign). Trends between faces are barely tested. No measured case had a halogen, a precursor or a large ligand, or was on Mo or a compound.", "A random 75 early fragments were searched again, about three times as hard and from another seed. In rev-vdW-DF2 that found a state over 0.1 eV lower (3% of a mean formation energy) in 6 of them, by at most 0.8 eV. The larger ones among them had had about 50 to 65 starts on PET-MAD, where later ones have 112."], "first_starts_that_became_something_else_on_PET-MAD": {"(EtCp)* + Si*": 21, "cyclo[C(CH2CH3)CH(Si)CHCHCH]*": 13, "[CH3][CH2][C]12[CH][CH][CH]3[CH]1[Si]32*": 6, "[CH3][CH2][C]12[CH][CH]3[CH]4[CH]1[Si]342*": 6, "others": 15}, "formation_energy_eV": {"reaction": "7 CH4(g) + SiH4(g) → cyclo[C(CH2CH3)(Si)CHCHCHCH]* + 11.5 H2(g)", "rev-vdW-DF2": 6.3, "r²SCAN+rVV10": 7.17, "optB88-vdW": 6.3, "RPBE": 8.6, "range": "2.30 eV, 32% of their mean size (0.87 eV without RPBE)", "signs": "agree"}, "in_rev-vdW-DF2": {"bonded": "Si to 1 Ni and 2 Si; C to 1 Si (×2)", "bonds_to_the_slab_Å": {"Si9–Si(s)": [2.34, 2.4], "Si9–Ni(s)": [2.37], "C14–Si(s)": [2.01], "C16–Si(s)": [1.97]}, "own_bonds_Å": {"C1–C5": 1.53, "C5–C8": 1.54, "C8–Si9": 1.98, "C8–C10": 1.5, "C10–C12": 1.34, "C12–C14": 1.49, "C8–C16": 1.56, "C14–C16": 1.59}, "bader_charge_e": -0.94, "bader_charges_e": {"C1": 0.01, "C5": 0.06, "C8": -0.52, "Si9": 0.64, "C10": -0.06, "C12": -0.04, "C14": -0.52, "C16": -0.57}, "work_function_eV": {"clean": 4.74, "with_it": 4.24}, "d_band_centre_of_the_bonded_atoms_when_clean_eV": -2.67, "largest_move_of_a_slab_atom_Å": 0.27, "poses_and_their_eV_above_it_on_the_structures_mesh": [["Si to 1 Ni and 2 Si; C to 1 Si (×2)", 0.0], ["Si to 1 Ni and 2 Si; C to 1 Si (×2)", 0.05], ["Si to 1 Ni and 2 Si; C to 1 Si", 0.4], ["Si to 1 Ni and 2 Si; C to 1 Si", 0.45]], "structure_Å": "C1 0.00 0.00 3.19; H2 -0.88 -0.01 2.53; H3 0.85 -0.40 2.62; H4 -0.20 -0.70 4.02; C5 0.28 1.40 3.72; H6 -0.57 1.76 4.32; H7 1.15 1.38 4.40; C8 0.59 2.45 2.63; Si9 -0.97 2.73 1.44; C10 0.83 3.82 3.21; H11 0.11 4.30 3.87; C12 1.99 4.36 2.80; H13 2.35 5.35 3.10; C14 2.74 3.50 1.84; H15 3.76 3.29 2.19; C16 1.88 2.17 1.81; H17 2.48 1.39 2.33; Ni(s) -0.46 2.37 -0.84; Si(s) -0.65 4.62 0.10; Si(s) -2.45 1.35 0.15; Si(s) 3.15 4.44 0.11; Si(s) 1.48 1.40 0.04"}, "run_times": ["a search for a fragment's poses with the learned potential PET-MAD (125 atoms): 1,153 s on 16 vCPUs (AMD EPYC).", "relaxations with a learned potential, and not DFT (125 atoms): 34 s on one shared H100.", "rev-vdW-DF2 relaxation of a slab, 5 runs (108 to 125 atoms): 33 to 378 s each on 16 vCPUs (AMD EPYC).", "rev-vdW-DF2 single point on a slab, with a search for lower electronic states, 3 runs (108 to 125 atoms): 26 to 335 s each on 16 vCPUs (AMD EPYC).", "r²SCAN+rVV10 single point on a slab, with a search for lower electronic states, 2 runs (108 to 125 atoms): 154 to 301 s each on 16 vCPUs (AMD EPYC).", "optB88-vdW single point on a slab, with a search for lower electronic states, 2 runs (108 to 125 atoms): 47 to 71 s each on 16 vCPUs (AMD EPYC).", "RPBE single point on a slab, with a search for lower electronic states, 2 runs (108 to 125 atoms): 34 to 62 s each on 16 vCPUs (AMD EPYC).", "rev-vdW-DF2 force constants of an adsorbate by finite differences in the DFT code, 3 runs (125 atoms): 538 to 1,046 s each on 16 vCPUs (AMD EPYC, Intel Xeon)."]}